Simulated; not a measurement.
{"formula": "WPt2", "space_group": "I4/mmm", "property": "electric field gradients and quadrupole couplings", "method": {"name": "r²SCAN", "program": "dft", "known_error": "These runs use's own PAW data, which differ from the ground state's."}, "notes": ["The gradients are for atoms at rest. Vzz is the tensor's principal value of largest size.", "Spin–orbit coupling is left out, which can move the gradients at and beside W and Pt. In our tests it moved some heavy elements' by next to nothing, and Bi's in Bi₂Se₃ by over half.", "We haven't compared a gradient at W and Pt with measurement, so the known error doesn't cover it."], "caution": "Some of these results are doubtful; see the notes after them.", "values": {"sites": {"W": {"Vzz_1e21_V_per_m2": 2.9, "asymmetry": 0.0}, "Pt": {"Vzz_1e21_V_per_m2": 2.64, "asymmetry": 0.0, "Vzz_axis": "along c"}}}, "structure": {"cell": {"a": 2.771, "c": 11.983}, "sites": [["W", "2a", 0, 0, 0], ["Pt", "4e", 0, 0, 0.3411]], "relaxed_in": "r²SCAN", "starting_structure": "a calculated one from the Alexandria database"}, "ground_state": {"method": "r²SCAN", "program": "dft", "energy_above_hull_meV_per_atom": 52, "magnetic_order": "none"}, "notes_on_the_results": {"notes": ["By Löwdin's projections in the DFT code, Pt's d orbitals hold 8.89 electrons, and dxy + dx²−y² − (dxz + dyz)/2 − dz² is 0.00, with z along the axis of Vzz. These counts move charge from anions to cations, so they compare only between sites with like neighbours, and to about 0.03 electron. A positive imbalance makes Vzz more positive, but uneven p orbitals, which aren't counted, often outweigh it.", "The gradient at Pt is what is left of large parts that cancel.", "At W, a coarser mesh of k-points may change the gradient by up to a quarter, or by 0.04 × 10²¹ V/m² where it is small.", "The remaining notes are on the crystal's structure and ground state.", "The crystal lies 52 meV per atom above another structure of this formula, one from the Materials Project in space group Immm."]}, "run_times": {"this_property": ["r²SCAN single point with electric field gradients (3 atoms, 24,696 k-points): 85 s on 4 vCPUs (Intel Xeon).", "r²SCAN single point with electric field gradients on a coarser k-mesh as a check (3 atoms, 8,575 k-points): 26 s on 4 vCPUs (Intel Xeon).", "r²SCAN single point (3 atoms, 4,608 k-points): 19 s on 4 vCPUs (Intel Xeon).", "Together these used 8.7 vCPU-minutes."]}}